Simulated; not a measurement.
{"material": "Bi(0001) on YF₃(111) (β-YF₃ structure)", "family": "metal films on oxides and halides", "design": {"metal": "Bi(0001)", "substrate": "YF3(111)"}, "interface": "Bi(0001) on YF₃(111) (β-YF₃ structure)", "metal_structure": "α-arsenic", "model": "A clean film on a clean face, at 0 K. It is strained to a common cell with at least six of its atoms to a layer, and never to a smaller one or a multiple of that, even where the two lattices match, so it usually meets the face at many different sites. The work of adhesion is the work to part them, or twice the metal's surface energy if that is less. The contact angle follows from it by the Young–Dupré equation.", "method": "r²SCAN+rVV10 with PAW at 450 eV, in the DFT code. The learned potential PET-MAD searched for the face's reconstruction and the film's placing, and DFT relaxed the lowest that it found, with the ceramic's lower half held and the film's outer layers rigid. There is no dipole correction. Each material's crystal and surface energy, and an insulator's band edges, were calculated once beforehand, and aren't among this design's timed runs.", "check_against_measurements": {"summary": "The work of adhesion was compared with published wetting, mostly read at second hand (Harding 1970, Ogino 1973, Li 1992, Gladkikh 2015, and others). Nearly all is of liquid drops, whose works were divided by 0.78, the median ratio of the liquids' measured tensions to the calculated surface energies. On 46 pairs, changes were 0.73 J/m² off, against 0.84 for predicting none, but changes of substrate alone were no better than predicting none, and Fe, Co and Ni on silica came out about 1 J/m² too low. So the least change is supported only for a change of metal. A single contact angle, fitted to all pairs, does better, at 0.60. Pairs that reacted in the laboratory were left out, though some are allowed here, such as Ti on MgO. The angle was not scored, and the height and the barrier are unchecked. Three pairs that were found later, on Y₂O₃ and BaTiO₃, were missed by 0.4 to 0.6 J/m², and leave those figures nearly as they are. Only 16 of the listed crystals were compared, so the rest are unchecked, as are films of Sb, Bi and compounds.", "properties": {"work of adhesion": {"bar": "missed, with an error in a change of 0.73 J/m² where at most 0.45 was allowed, and 73% of signs right where 80% were needed", "least_change_taken_as_resolved": "0.8 J/m²"}}, "failed": {"a work of adhesion's change between two substrates": "an error in a change of 0.68 J/m², against a bar of 0.45 and 0.60 for predicting no change"}}, "warnings": ["There is no spin–orbit coupling, which weakens the bonds of metallic bismuth, and lowers the conduction edge of a compound of lead or bismuth."], "work_of_adhesion_J_per_m2": 0.28, "work_to_part_J_per_m2": 0.28, "work_to_part_before_sides_relax_J_per_m2": 0.3, "work_to_part_by_PET_MAD_J_per_m2": 0.17, "given_back_as_sides_relax_J_per_m2": {"film": 0.01, "ceramic": 0.01}, "contact_angle_degrees": 95, "metal_surface_energy_J_per_m2": 0.31, "ceramic_surface_energy_mean_of_both_faces_J_per_m2": 0.97, "first_layer_above_highest_ceramic_atom_angstrom": 2.38, "first_layer_to_nearest_ceramic_atom": {"Bi–F": {"least_angstrom": 2.94, "mean_angstrom": 3.34, "film_atoms": 7, "film_atoms_near_the_least": 2, "near_means_within_angstrom": 0.35}, "Bi–Y": {"least_angstrom": 3.64, "mean_angstrom": 4.23, "film_atoms": 7, "film_atoms_near_the_least": 1, "near_means_within_angstrom": 0.35}}, "in_the_top_angstrom_of_a_cell_of_the_bare_face": "4 F", "area_angstrom2": 119.0, "film_principal_strains": [0.0143, -0.0526], "angle_as_laid_between_film_shortest_in_plane_bond_and_face_shortest_repeat_degrees": 28.9, "k_mesh": [4, 2, 1], "electron_barrier_with_HSE06_edges_eV": 4.1, "ceramic_HSE06_gap_on_its_mesh_eV": 10.32, "barrier_range_over_the_middle_atoms_eV": 0.67, "barrier_definition": "The bulk's HSE06 conduction edge, lined up on the electrostatic potential at the slab's middle atoms, less the slab's r²SCAN+rVV10 Fermi level. The range is the span of those atoms' line-ups. That span is between single sites of a thin, relaxed slab, and isn't the mean's error. In 173 test designs the innermost atoms alone moved the mean by at most about 0.25 eV.", "bulk_HSE06_and_r2SCAN_edges_seconds_on_16_CPUs": 31, "crystals": ["YF₃ is indexed in Pnma, with a = 6.364 Å, b = 6.838 Å, c = 4.347 Å, as DFT relaxed it. It started from the Crystallography Open Database's entry 4124705, which PET-MAD relaxed first.", "Bi is indexed in R-3m, with a = 4.521 Å, c = 12.034 Å, as DFT relaxed it. It started from the Crystallography Open Database's entry 9009658, which PET-MAD relaxed first."], "structure_relaxed_by_PET_MAD": {"cell_angstrom": [[7.707, 0.0, 0.0], [-2.804, 15.446, 0.0], [0.0, 0.0, 32.943]], "elements": ["F", "F", "F", "F", "F", "F", "F", "F", "Y", "Y", "F", "F", "F", "F", "Y", "Y", "Y", "Y", "F", "F", "F", "F", "Y", "Y", "F", "F", "F", "F", "F", "F", "F", "F", "F", "F", "F", "F", "F", "F", "F", "F", "Y", "Y", "F", "F", "F", "F", "Y", "Y", "Y", "Y", "F", "F", "F", "F", "Y", "Y", "F", "F", "F", "F", "F", "F", "F", "F", "F", "F", "F", "F", "F", "F", "F", "F", "Y", "Y", "F", "F", "F", "F", "Y", "Y", "Y", "Y", "F", "F", "F", "F", "Y", "Y", "F", "F", "F", "F", "F", "F", "F", "F", "Bi", "Bi", "Bi", "Bi", "Bi", "Bi", "Bi", "Bi", "Bi", "Bi", "Bi", "Bi", "Bi", "Bi", "Bi", "Bi", "Bi", "Bi", "Bi", "Bi", "Bi", "Bi", "Bi", "Bi", "Bi", "Bi", "Bi", "Bi", "Bi", "Bi", "Bi", "Bi", "Bi", "Bi", "Bi", "Bi", "Bi", "Bi", "Bi", "Bi", "Bi", "Bi"], "positions_angstrom": [[-0.987, 6.795, 5.5], [1.465, 14.518, 5.5], [1.054, 1.328, 5.818], [3.506, 9.052, 5.818], [6.737, 3.662, 6.091], [1.482, 11.386, 6.091], [4.523, 5.338, 6.112], [-0.733, 13.062, 6.112], [4.762, 7.451, 6.529], [-0.494, 15.174, 6.529], [2.615, 3.462, 6.693], [5.067, 11.185, 6.693], [4.141, 1.261, 6.56], [-1.115, 8.984, 6.56], [0.454, 7.324, 7.004], [2.905, 15.047, 7.004], [4.776, 3.373, 7.166], [-0.479, 11.096, 7.166], [6.476, 1.601, 7.388], [1.22, 9.324, 7.388], [2.681, 6.955, 7.369], [-2.574, 14.678, 7.369], [0.62, 2.959, 7.475], [3.072, 10.682, 7.475], [0.86, 5.274, 7.773], [3.312, 12.997, 7.773], [6.22, 6.739, 8.098], [0.965, 14.462, 8.098], [2.011, 1.221, 8.188], [4.463, 8.944, 8.188], [6.459, 3.982, 8.595], [1.204, 11.705, 8.595], [4.11, 4.926, 8.676], [-1.146, 12.649, 8.676], [0.817, 7.484, 9.17], [3.269, 15.207, 9.17], [4.42, 2.166, 9.217], [-0.836, 9.89, 9.217], [1.962, 3.548, 9.325], [4.414, 11.272, 9.325], [2.243, 5.787, 9.659], [4.695, 13.51, 9.659], [0.08, 1.859, 9.786], [2.531, 9.582, 9.786], [4.093, 7.111, 9.885], [-1.162, 14.834, 9.885], [5.788, 5.578, 10.058], [0.533, 13.301, 10.058], [2.262, 1.568, 10.386], [4.707, 9.296, 10.385], [-1.282, 7.764, 10.638], [1.177, 15.483, 10.635], [0.273, 5.308, 10.638], [2.726, 13.029, 10.642], [5.831, 1.42, 10.766], [0.571, 9.147, 10.769], [6.116, 3.606, 11.18], [0.854, 11.332, 11.186], [3.641, 4.954, 11.284], [-1.622, 12.679, 11.298], [1.93, 7.384, 11.33], [4.375, 15.1, 11.338], [3.953, 2.228, 11.807], [-1.312, 9.947, 11.823], [1.562, 3.143, 11.911], [4.014, 10.872, 11.916], [6.078, 5.9, 12.326], [0.826, 13.631, 12.342], [1.838, 0.387, 12.417], [4.272, 8.128, 12.418], [7.15, 1.856, 12.734], [1.89, 9.582, 12.736], [-0.308, 4.149, 13.062], [2.144, 11.878, 13.077], [5.394, 0.136, 13.409], [0.114, 7.864, 13.338], [1.541, 5.509, 13.116], [4.011, 13.218, 13.15], [3.254, 3.764, 13.308], [-2.004, 11.485, 13.325], [2.311, 7.522, 13.479], [4.79, 15.24, 13.486], [3.898, 5.884, 13.919], [-1.348, 13.592, 13.978], [5.402, 3.646, 13.839], [0.142, 11.354, 13.848], [5.735, 7.39, 13.962], [0.488, 15.129, 14.008], [3.457, 1.833, 14.391], [-1.789, 9.523, 14.437], [1.288, 3.482, 14.478], [3.741, 11.16, 14.482], [-0.827, 5.71, 14.769], [1.642, 13.417, 14.768], [1.291, 0.372, 15.038], [3.728, 8.044, 15.059], [7.935, 2.814, 17.315], [11.638, 0.573, 17.496], [8.298, 7.286, 17.321], [11.942, 4.984, 17.341], [8.53, 11.664, 17.394], [12.219, 9.575, 17.342], [4.802, 13.852, 17.446], [9.36, 4.981, 18.944], [13.114, 2.792, 19.031], [9.694, 9.406, 19.03], [5.674, 7.24, 18.882], [9.973, 13.753, 19.102], [6.001, 11.618, 19.082], [9.032, 0.597, 19.042], [10.516, 2.497, 21.819], [6.512, 0.29, 21.819], [10.816, 6.91, 21.819], [6.812, 4.703, 21.819], [11.116, 11.323, 21.819], [7.112, 9.117, 21.819], [7.412, 13.53, 21.819], [7.947, 2.497, 23.431], [11.651, 0.29, 23.431], [8.247, 6.91, 23.431], [11.95, 4.703, 23.431], [8.547, 11.323, 23.431], [12.25, 9.117, 23.431], [4.843, 13.53, 23.431], [9.381, 4.703, 25.83], [13.085, 2.497, 25.83], [9.681, 9.117, 25.83], [5.678, 6.91, 25.83], [9.981, 13.53, 25.83], [5.978, 11.323, 25.83], [9.082, 0.29, 25.83], [10.516, 2.497, 27.443], [6.512, 0.29, 27.443], [10.816, 6.91, 27.443], [6.812, 4.703, 27.443], [11.116, 11.323, 27.443], [7.112, 9.117, 27.443], [7.412, 13.53, 27.443]]}, "structure_relaxed_by_DFT": {"cell_angstrom": [[7.707, 0.0, 0.0], [-2.804, 15.446, 0.0], [0.0, 0.0, 32.943]], "elements": ["F", "F", "F", "F", "F", "F", "F", "F", "Y", "Y", "F", "F", "F", "F", "Y", "Y", "Y", "Y", "F", "F", "F", "F", "Y", "Y", "F", "F", "F", "F", "F", "F", "F", "F", "F", "F", "F", "F", "F", "F", "F", "F", "Y", "Y", "F", "F", "F", "F", "Y", "Y", "Y", "Y", "F", "F", "F", "F", "Y", "Y", "F", "F", "F", "F", "F", "F", "F", "F", "F", "F", "F", "F", "F", "F", "F", "F", "Y", "Y", "F", "F", "F", "F", "Y", "Y", "Y", "Y", "F", "F", "F", "F", "Y", "Y", "F", "F", "F", "F", "F", "F", "F", "F", "Bi", "Bi", "Bi", "Bi", "Bi", "Bi", "Bi", "Bi", "Bi", "Bi", "Bi", "Bi", "Bi", "Bi", "Bi", "Bi", "Bi", "Bi", "Bi", "Bi", "Bi", "Bi", "Bi", "Bi", "Bi", "Bi", "Bi", "Bi", "Bi", "Bi", "Bi", "Bi", "Bi", "Bi", "Bi", "Bi", "Bi", "Bi", "Bi", "Bi", "Bi", "Bi"], "positions_angstrom": [[-0.987, 6.795, 5.5], [1.465, 14.518, 5.5], [1.054, 1.328, 5.818], [3.506, 9.052, 5.818], [6.737, 3.662, 6.091], [1.482, 11.386, 6.091], [4.523, 5.338, 6.112], [-0.733, 13.062, 6.112], [4.762, 7.451, 6.529], [-0.494, 15.174, 6.529], [2.615, 3.462, 6.693], [5.067, 11.185, 6.693], [4.141, 1.261, 6.56], [-1.115, 8.984, 6.56], [0.454, 7.324, 7.004], [2.905, 15.047, 7.004], [4.776, 3.373, 7.166], [-0.479, 11.096, 7.166], [6.476, 1.601, 7.388], [1.22, 9.324, 7.388], [2.681, 6.955, 7.369], [-2.574, 14.678, 7.369], [0.62, 2.959, 7.475], [3.072, 10.682, 7.475], [0.86, 5.274, 7.773], [3.312, 12.997, 7.773], [6.22, 6.739, 8.098], [0.965, 14.462, 8.098], [2.011, 1.221, 8.188], [4.463, 8.944, 8.188], [6.459, 3.982, 8.595], [1.204, 11.705, 8.595], [4.11, 4.926, 8.676], [-1.146, 12.649, 8.676], [0.817, 7.484, 9.17], [3.269, 15.207, 9.17], [4.42, 2.166, 9.217], [-0.836, 9.89, 9.217], [1.962, 3.548, 9.325], [4.414, 11.272, 9.325], [2.243, 5.787, 9.659], [4.695, 13.51, 9.659], [0.08, 1.859, 9.786], [2.531, 9.582, 9.786], [4.093, 7.111, 9.885], [-1.162, 14.834, 9.885], [5.788, 5.578, 10.058], [0.533, 13.301, 10.058], [2.259, 1.568, 10.392], [4.704, 9.297, 10.39], [-1.293, 7.762, 10.603], [1.168, 15.482, 10.602], [0.273, 5.312, 10.626], [2.724, 13.036, 10.623], [5.823, 1.39, 10.819], [0.561, 9.113, 10.827], [6.122, 3.592, 11.152], [0.864, 11.316, 11.159], [3.64, 4.941, 11.249], [-1.618, 12.671, 11.263], [1.977, 7.384, 11.312], [4.419, 15.1, 11.316], [3.945, 2.242, 11.777], [-1.323, 9.965, 11.79], [1.572, 3.16, 11.883], [4.02, 10.886, 11.888], [6.056, 5.894, 12.278], [0.806, 13.627, 12.295], [1.84, 0.401, 12.385], [4.273, 8.146, 12.386], [7.184, 1.865, 12.716], [1.92, 9.593, 12.73], [-0.284, 4.162, 13.02], [2.167, 11.897, 13.037], [5.372, 0.175, 13.16], [0.083, 7.905, 13.065], [1.551, 5.529, 13.08], [4.032, 13.235, 13.088], [3.27, 3.775, 13.3], [-1.994, 11.494, 13.315], [2.304, 7.532, 13.485], [4.792, 15.249, 13.486], [3.908, 5.895, 13.849], [-1.333, 13.606, 13.928], [5.426, 3.66, 13.785], [0.16, 11.379, 13.792], [5.745, 7.4, 13.928], [0.503, 15.137, 13.982], [3.495, 1.833, 14.324], [-1.749, 9.521, 14.37], [1.315, 3.492, 14.419], [3.759, 11.186, 14.432], [-0.753, 5.745, 14.659], [1.734, 13.464, 14.667], [1.329, 0.389, 14.972], [3.774, 8.042, 14.984], [7.935, 2.736, 17.29], [11.664, 0.507, 17.464], [8.341, 7.253, 17.277], [11.964, 4.928, 17.291], [8.555, 11.582, 17.403], [12.247, 9.517, 17.406], [4.811, 13.79, 17.421], [9.385, 4.927, 18.91], [13.121, 2.731, 19.018], [9.698, 9.332, 19.077], [5.724, 7.144, 18.884], [9.988, 13.696, 19.103], [6.026, 11.577, 19.109], [9.048, 0.528, 19.031], [10.506, 2.536, 21.664], [6.502, 0.329, 21.664], [10.806, 6.949, 21.664], [6.802, 4.742, 21.664], [11.106, 11.362, 21.664], [7.102, 9.156, 21.664], [7.402, 13.569, 21.664], [7.937, 2.536, 23.277], [11.641, 0.329, 23.277], [8.237, 6.949, 23.277], [11.94, 4.742, 23.277], [8.537, 11.362, 23.277], [12.24, 9.156, 23.277], [4.833, 13.569, 23.277], [9.371, 4.742, 25.675], [13.075, 2.536, 25.675], [9.671, 9.156, 25.675], [5.668, 6.949, 25.675], [9.971, 13.569, 25.675], [5.968, 11.362, 25.675], [9.072, 0.329, 25.675], [10.506, 2.536, 27.288], [6.502, 0.329, 27.288], [10.806, 6.949, 27.288], [6.802, 4.742, 27.288], [11.106, 11.362, 27.288], [7.102, 9.156, 27.288], [7.402, 13.569, 27.288]]}, "run_times": ["search of a film's placings with PET-MAD (138 atoms): 176 s on 16 vCPUs (AMD EPYC).", "r²SCAN+rVV10 relaxation of a slab, 5 runs (42 to 138 atoms): 45 to 362 s each on 16 vCPUs (AMD EPYC).", "r²SCAN+rVV10 levels of a slab (138 atoms): 113 s on 16 vCPUs (AMD EPYC)."]}